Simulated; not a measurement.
{"formula": "SrGeF6", "space_group": "R-3", "property": "Seebeck coefficient against doping and temperature", "of": {"carriers": "holes"}, "method": {"name": "Boltzmann equation at a constant relaxation time, on r²SCAN's bands with spin–orbit coupling", "program": "The DFT code and BoltzTraP2 26.3.1", "known_error": "In our only tests with gaps over 1 eV in r²SCAN, on three oxides and TiCoSb, whose gaps reach 2.2 eV, it fell short of all 14 measured coefficients, typically by a third."}, "notes": ["BoltzTraP2 interpolated the bands from 91 k-points that symmetry leaves distinct, and misses further points near the edges by about 1 meV.", "Each mass is that of one parabolic band with as many holes and the same conductivity or Seebeck coefficient.", "The values without an axis are for grains of all orientations side by side.", "While one sign of carrier conducts, the coefficient depends on how the relaxation time changes with energy, and not on its length. The second set of values has scattering in proportion to the density of states, which in doped crystals missed measurements by more, nearly always falling short, and sometimes had the wrong sign.", "Doping only moves the Fermi level in the static crystal's bands, which is crude at 10²¹ per cm³. Phonon drag and polarons are left out, and whether the crystal can be so doped or so heated isn't calculated.", "The remaining notes are on the crystal's structure and ground state.", "The gap of a halide in r²SCAN is typically 25 to 35% too narrow, by our tests."], "caution": "Some of these results are doubtful; see the notes after them.", "structure": {"cell": {"a": 5.307, "c": 14.743}, "sites": [["Sr", "3a", 0, 0, 0], ["Ge", "3b", 0, 0, 0.5], ["F", "18f", -0.0139, 0.2689, 0.571]], "relaxed_in": "r²SCAN", "starting_structure": "a calculated one, made by putting other elements into a structure from the Materials Project or the Crystallography Open Database and relaxing it with the learned potential PET-OMat"}, "values": {"net_doping_per_cm3": [1e+18, 1e+19, 1e+20, 1e+21], "seebeck_coefficient_microvolt_per_K": {"300 K": [839, 640, 442, 245], "600 K": [901, 703, 504, 306], "900 K": [930, 732, 533, 335]}, "seebeck_coefficient_with_scattering_by_density_of_states_microvolt_per_K": {"300 K": [793, 594, 396, 202], "600 K": [894, 696, 498, 302], "900 K": [951, 753, 554, 358]}, "seebeck_coefficient_by_axis_microvolt_per_K": {"a": {"300 K": [842, 644, 446, 248], "600 K": [906, 708, 509, 311], "900 K": [936, 738, 540, 341]}, "c": {"300 K": [835, 636, 438, 241], "600 K": [896, 697, 499, 300], "900 K": [922, 724, 525, 326]}}, "conductivity_over_relaxation_time_1e18_per_ohm_m_s": {"300 K": [0.0018, 0.018, 0.18, 1.6], "600 K": [0.00093, 0.0093, 0.093, 0.9], "900 K": [0.00066, 0.0066, 0.066, 0.65]}, "conductivity_over_relaxation_time_by_axis_1e18_per_ohm_m_s": {"a": {"300 K": [0.0014, 0.014, 0.14, 1.3], "600 K": [0.00076, 0.0076, 0.076, 0.73], "900 K": [0.00055, 0.0056, 0.055, 0.54]}, "c": {"300 K": [0.0025, 0.025, 0.25, 2.3], "600 K": [0.0013, 0.013, 0.13, 1.2], "900 K": [0.00088, 0.0088, 0.088, 0.86]}}, "fermi_level_below_the_valence_band_top_eV": {"300 K": [-0.21, -0.15, -0.09, -0.02], "600 K": [-0.47, -0.35, -0.23, -0.11], "900 K": [-0.74, -0.56, -0.38, -0.2]}, "conductivity_mass_in_electron_masses": {"300 K": [16, 16, 16, 17], "600 K": [30, 30, 30, 31], "900 K": [42, 42, 43, 44]}, "seebeck_mass_in_electron_masses": {"300 K": [14, 14, 14, 14], "600 K": [12, 12, 12, 12], "900 K": [9.8, 9.8, 9.8, 9.6]}, "highest_power_factor_over_relaxation_time_1e10_W_per_m_K2_s": {"300 K": 9.8, "600 K": 8.4, "900 K": 7.3}, "doping_at_that_power_factor_per_cm3": {"300 K": 1e+21, "600 K": 1e+21, "900 K": 1e+21}, "seebeck_coefficient_at_that_power_factor_microvolt_per_K": {"300 K": 245, "600 K": 306, "900 K": 335}, "gap_of_these_bands_eV": 7.3}, "ground_state": {"method": "r²SCAN", "program": "dft", "energy_above_hull_meV_per_atom": 23, "magnetic_order": "none"}, "notes_on_the_results": {"notes": ["The holes are so heavy that they may hop rather than move in bands, which the calculation assumes.", "The bands have a gap of 7.30 eV, against a gap of 7.30 eV without spin–orbit coupling.", "Within 0.3 eV of their top, the valence bands have maxima at the zone-boundary point k = (0.5, 0, 0.5) (3 valleys), at the zone-boundary point k = (0, 0, 1.5) (one valley, 0.06 eV lower), at the zone-boundary point k = (0.5, 0, 0.5) (3 valleys, 0.09 eV lower) and at a point near k = (0.45, 0.05, 0.05) (one valley, 0.14 eV lower). Here k is in the reciprocal axes of the conventional cell. Valleys with a barrier of under 15 meV between them count as one.", "The highest power factor is sought among the dopings of 10¹⁷ to 10²¹ per cm³ that give the coefficient the carriers' own sign, and leave the Fermi level within 0.5 eV of the gap. At 300, 600 and 900 K it is still rising at one of those limits.", "The remaining notes are on the crystal's structure and ground state.", "The crystal lies 23 meV per atom above another structure of this formula, one built by analogy with a form of BaGeF₆, in space group R-3m."]}, "run_times": {"this_property": ["r²SCAN+SOC single point with band energies, 2 runs (8 atoms, 98 k-points): 8 s (bands at 60 k-points) and 8 s (bands at 68 k-points) on 16 vCPUs (AMD EPYC).", "r²SCAN+SOC single point with band energies (8 atoms, 98 k-points, bands at 3 k-points): 11 s on 4 vCPUs (AMD EPYC).", "BoltzTraP2, band interpolation and Boltzmann transport (8 atoms, 12 bands, 91 irreducible k-points): 10 s on 4 vCPUs (AMD EPYC).", "BoltzTraP2, band interpolation and search for valleys (8 atoms, 12 bands, 91 irreducible k-points): 4 s on 4 vCPUs (AMD EPYC).", "Together these used 5.9 vCPU-minutes."]}}